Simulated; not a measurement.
{"formula": "Rb2S2", "space_group": "P-62m", "property": "band gap", "method": {"name": "HSE06, without phonons or spin–orbit coupling, but for the values that name the coupling", "program": "dft", "known_error": "In our tests on 150 semiconductors to which it gave 1 to 4 eV, HSE06 missed the measured gap by 0.3 eV on average, and was up to about 1 eV too narrow in ionic ones."}, "structure": {"cell": {"a": 8.855, "c": 5.981}, "sites": [["Rb", "3f", 0.3054, 0, 0], ["Rb", "3g", 0.6408, 0, 0.5], ["S", "2e", 0, 0, 0.3228], ["S", "4h", "1/3", "2/3", 0.1786]], "relaxed_in": "r²SCAN+rVV10", "starting_structure": "a calculated one from the Materials Project"}, "values": {"band_gap_eV": 2.68, "gap_type": "indirect", "valence_top_at": "Γ", "conduction_bottom_at": "A", "least_direct_gap_eV": 2.83, "least_direct_gap_at": "A", "band_gap_with_spin_orbit_eV": 2.66}, "ground_state": {"method": "r²SCAN+rVV10", "program": "dft", "energy_above_hull_meV_per_atom": 0, "band_gap_eV": 1.84, "magnetic_order": "none"}, "notes_on_the_results": {"notes": ["The gap with spin–orbit coupling is HSE06's, less the 0.02 eV that the coupling takes from the gap in r²SCAN on this structure."]}, "run_times": {"this_property": ["HSE06 single point with band energies (12 atoms, 36 k-points, bands at 2 k-points): 41 s on 16 vCPUs (Intel Xeon).", "r²SCAN single point, 2 runs (12 atoms): 10 s (36 k-points) and 16 s (175 k-points) on 4 vCPUs (AMD EPYC).", "r²SCAN single point with band energies (12 atoms, 36 k-points, bands at 45 k-points): 9 s on 16 vCPUs (AMD EPYC).", "r²SCAN single point with band energies, 2 runs (12 atoms, 36 k-points): 13 s (bands at 13 k-points) and 15 s (bands at 11 k-points) on 4 vCPUs (AMD EPYC).", "r²SCAN+SOC single point with band energies (12 atoms, 36 k-points, with a search for the band edges over many further k-points): 30 s on 16 vCPUs (AMD EPYC).", "Together these used 25 vCPU-minutes.", "Of these, the runs added for a study of the band edges with spin–orbit coupling (methods run: r²SCAN, r²SCAN+SOC) used 14 vCPU-minutes.", "A calculation may also rest on runs that weren't added for it."]}}